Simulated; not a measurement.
{"formula": "AcMoO4", "space_group": "I4_1/a", "property": "band gap", "method": {"name": "HSE06, without phonons or spin–orbit coupling", "program": "dft", "known_error": "In our one test on a magnet of a 4d or 5d metal HSE06's gap was about 2 eV wider than the measured one, and in 44 magnetic insulators of 3d metals it missed by 0.7 eV on average."}, "notes": ["Whether the gap is direct is judged in the zone of the magnetic cell, which is twice as large as the crystal's primitive cell and folds its bands.", "Spin–orbit coupling, which is left out, may change this gap.", "An atomic sphere holds only a third to three quarters of a 4d or 5d ion's spin.", "The remaining notes are on the crystal's structure and ground state.", "The gap in r²SCAN+U may be too narrow, but a U on Mo or W can also open a gap in a crystal that is really a metal.", "r²SCAN+U can choose the wrong magnetic order, or give one to a crystal that really has none.", "A U can give moments to a compound with one d electron that really has none, as it does the metal SrVO₃, and VO₂, whose ions really pair."], "caution": "Some of these results are doubtful; see the notes after them.", "structure": {"origin_choice": 2, "cell": {"a": 5.531, "c": 12.051}, "sites": [["Ac", "4a", 0, 0.25, 0.125], ["Mo", "4b", 0, 0.25, 0.625], ["O", "16f", 0.1435, 0.002, 0.2994]], "relaxed_in": "r²SCAN+U (U = 2.7 eV on Mo)", "starting_structure": "a calculated one from the Alexandria database"}, "values": {"band_gap_eV": 1.86, "gap_type": "indirect", "least_direct_gap_eV": 1.99, "band_gap_with_spin_orbit_eV": null, "sizes_of_the_largest_moments_within_atomic_spheres_μB": {"Mo": 0.45}}, "ground_state": {"method": "r²SCAN+U", "program": "dft", "energy_above_hull_meV_per_atom": 15, "band_gap_eV": 1.41, "band_gap_with_spin_orbit_eV": 1.4, "magnetic_order": "antiferromagnetic", "kind_of_order_is_decided_in_this_method": false}, "notes_on_the_results": {"notes": ["HSE06 can hold up moments and open a false gap in a compound of a 4d or 5d metal that is really a metal, as many ruthenates and molybdates are.", "HSE06 with spin–orbit coupling isn't set up here for magnets. The change that the coupling makes in r²SCAN+U would leave a gap of 1.86 eV, but what it does to this partly filled shell there needn't hold in HSE06.", "The remaining notes are on the crystal's structure and ground state.", "The magnetic order is undecided, since the lowest states are too close to rank with confidence.", "The gap depends on the order: in r²SCAN+U and on the same k-points, another state, with a net moment of 1.0 μB per formula unit, has a gap that is 0.12 eV narrower."]}, "run_times": {"this_property": ["HSE06 single point with band energies, 2 runs (24 atoms, 12 k-points, bands at 6 k-points, spin-polarised): 58 to 77 s each on 32 vCPUs (Intel Xeon).", "PBEsol+U single point, 2 runs (24 atoms, 8 k-points, spin-polarised): 33 to 38 s each on 4 vCPUs (Intel Xeon).", "PBEsol+U search for the lowest filling of the orbitals (24 atoms, 8 k-points, spin-polarised, light settings): 2.9 min on 4 vCPUs (Intel Xeon).", "Together these used 88 vCPU-minutes."]}}